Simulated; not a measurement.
{"material": "amorphous SiO₂/largely crystalline HfO₂ with an oxide layer of 50% Ge and 50% Pm", "family": "dipole layers between amorphous silica and largely crystalline hafnia", "design": {"dopant": "Pm", "codopant": "Ge", "share": 50}, "added_cations_1e14_per_cm2": {"Ge": 3.63, "Pm": 3.63}, "method": "Learned potentials made this structure. NEP89 quenched the two films, and PET-MAD relaxed them, and then, with every mass set to 25 u, melted the middle of the stack at 5000 K, held it at 3200 K for 4.5 ps, cooled it to 1400 K in 9 ps and then to 100 K, and relaxed it. r²SCAN in our DFT code at 500 eV (PAW, Γ point, dipole correction) then relaxed it for up to 12 steps, towards 0.12 eV/Å. Atoms tagged 0 stayed where the potentials put them, and those tagged 2 moved as one body. The undoped stacks' and crystalline oxides' values were calculated beforehand in our DFT code, with the same PAW files. A threshold shift is the vacuum step of a blank, which is the same stack with a layer of HfO₂, less this stack's. The learned potential is poor for open 4f shells, so it melted La in place of Pm, and only the DFT relaxation tells the two apart. There Pm is trivalent, with its 4f electrons held in the core, so their levels are left out of the gap.", "check_against_measurements": "This method missed its check: for six elements, differences between mean shifts were 0.32 V off, where 0.25 was allowed and predicting no change gives 0.44. That supports a large change's direction, and not its size. The other quantities are unchecked. No measured shift was compared for Ge. No measured shift was compared for Pm.", "limits": "There is no silicon channel, gate metal or fixed charge, and the layer was put at the interface by hand. The potentials have no explicit long-range electrostatics. PET-MAD's energies favour large dipoles more than r²SCAN's do, so it probably exaggerates differences between layers. The slab's free faces can set its gap. The melt's height is fixed by an assumed volume for each oxide, which the added thickness mostly repeats.", "note": "This is one small glass. Its step scatters from glass to glass by 0.6 to 1.2 V, depending on the layer, so only the mean of many is a prediction. A state's shares are as our DFT code divides it among the atoms, and another division would give other shares.", "caution": "Some of these results are doubtful; see the notes after them.", "zero_of_the_shifts": "The blank only adds HfO₂ to HfO₂, which should shift nothing, yet its vacuum step lies 0.26 ± 0.05 V from that of the stack with no layer, for an unknown cause. So the zero of these shifts is unsure by about that much, and those from the blank were mostly more negative than the measured ones. This layer's mean shift is negative from the blank and positive from the stack with no layer, so the calculation doesn't show which way it moves a threshold.", "threshold_shift_of_all_cells_V": {"mean": -0.233, "standard_error": 0.072, "cells": 126, "mean_from_the_stack_with_no_layer": 0.036}, "r2SCAN": {"vacuum_step_hafnia_less_silica_eV": -1.499, "slab_gap_eV": 3.687, "highest_filled_state_shares": {"O": 0.96, "Si": 0.0, "Hf": 0.01, "Ge": 0.03, "Pm": 0.01}, "lowest_empty_state_shares": {"O": 0.39, "Si": 0.0, "Hf": 0.61, "Ge": 0.0, "Pm": 0.0}, "threshold_shift_V": 0.161, "largest_force_left_eV_per_angstrom": 0.262, "dopants": {"Ge": {"effective_coordination_number": 3.87, "oxygen_bond_angstrom": 1.758, "share_of_its_oxygens_on_Si": 0.27, "share_of_its_oxygens_on_Hf": 0.4}, "Pm": {"effective_coordination_number": 5.26, "oxygen_bond_angstrom": 2.368, "share_of_its_oxygens_on_Si": 0.4, "share_of_its_oxygens_on_Hf": 0.56}}, "Si_O_Si_bridges": 43, "oxygens_on_one_Si": 10, "O_O_bonds": 0}, "structure_from_the_learned_potentials": {"cell_angstrom": [10.5, 10.5, 30.0], "elements": "O Si O O O O Si O O O Si O O O Si O O Si O Si O Si O O O Si O Si Si O Si Si O O O O Si O O O O O Si O O O O O Si Si Si Si O O O O O O O O Si O O Si Si Si O O Si O Si O Hf O O O Hf Hf Hf O O O Hf Hf O O O Hf Hf O O Hf O O O O Hf O O Hf Hf Hf O O O O O O Hf O Hf O O O O O Hf O Hf Hf O Hf O Hf O O O O O O Hf O Hf O O O O O Hf Hf O O O O O Ge Pm O O O O Pm Ge Ge O O Ge O O O Pm O O O O Pm", "tags": "1010111101100101101110101000101111011100001000010010101001000001011011002222222111221221121211111221122211222111212121212121212122112212121112111111111111111111111111", "positions_angstrom": [[6.735, 7.434, 15.3], [9.276, 6.598, 9.112], [2.871, 0.448, 11.491], [2.996, 5.014, 5.395], [7.273, 1.942, 11.442], [4.965, 8.012, 11.336], [9.626, 4.429, 12.839], [0.728, 10.109, 12.548], [1.563, 6.036, 7.126], [8.646, 6.448, 10.574], [1.542, 0.964, 12.221], [9.256, 2.443, 7.68], [2.486, 1.594, 9.119], [5.561, 9.836, 13.191], [8.118, 1.306, 7.568], [8.736, 0.276, 12.795], [3.99, 5.807, 12.457], [5.619, 5.34, 8.666], [4.973, 1.318, 10.273], [3.516, 0.662, 10.051], [8.986, 2.982, 13.132], [3.418, 9.474, 7.649], [4.758, 3.287, 12.819], [8.483, 7.932, 8.594], [6.88, 1.752, 14.056], [4.455, 5.193, 6.098], [5.246, 6.572, 5.736], [1.819, 4.564, 6.462], [6.103, 8.954, 11.956], [4.248, 5.209, 7.756], [2.737, 1.233, 14.99], [0.965, 3.472, 10.625], [2.845, 4.452, 14.118], [10.346, 4.44, 11.353], [0.328, 7.123, 9.058], [2.676, 6.991, 10.721], [9.812, 9.606, 13.166], [2.388, 3.965, 11.364], [0.644, 3.569, 8.967], [4.739, 2.2, 7.812], [10.146, 8.079, 6.684], [4.772, 8.794, 7.073], [8.519, 7.039, 12.068], [6.522, 4.073, 8.147], [7.016, 1.912, 6.534], [3.622, 9.763, 9.252], [6.17, 6.789, 8.194], [6.692, 9.924, 10.792], [5.922, 2.996, 7.056], [5.887, 7.631, 6.82], [6.551, 0.987, 10.36], [8.675, 8.676, 7.168], [9.793, 9.295, 14.704], [8.685, 10.321, 7.217], [0.717, 1.972, 11.239], [0.257, 4.085, 6.359], [2.465, 3.141, 6.984], [8.575, 5.672, 12.932], [2.119, 8.528, 7.502], [7.323, 1.287, 8.983], [10.026, 3.853, 7.813], [3.101, 0.407, 6.916], [5.366, 3.873, 5.796], [4.195, 6.623, 11.035], [0.922, 7.451, 7.565], [7.988, 1.73, 12.866], [7.253, 7.922, 12.426], [9.201, 5.213, 8.213], [3.516, 4.208, 12.614], [5.141, 5.562, 10.188], [3.167, 1.871, 7.664], [7.318, 8.254, 6.33], [9.708, 2.364, 23.075], [8.353, 9.368, 24.536], [3.103, 5.864, 24.546], [8.353, 5.863, 24.537], [9.721, 5.863, 23.069], [7.052, 4.111, 24.175], [9.721, 9.365, 23.067], [9.503, 5.82, 20.905], [6.538, 0.944, 19.42], [5.281, 5.926, 17.104], [1.806, 7.613, 24.176], [7.058, 7.614, 24.167], [5.343, 2.6, 16.984], [8.295, 0.628, 22.586], [5.903, 2.366, 24.604], [1.365, 4.148, 15.476], [8.4, 7.601, 20.502], [3.045, 4.106, 22.595], [2.708, 2.327, 19.143], [1.798, 0.616, 24.183], [10.084, 3.35, 16.145], [4.352, 9.461, 20.975], [4.028, 4.289, 18.85], [4.588, 7.621, 19.181], [5.571, 9.506, 19.228], [0.651, 2.364, 24.605], [5.574, 4.112, 22.791], [4.988, 2.341, 18.803], [2.836, 4.021, 20.402], [4.469, 5.864, 23.073], [0.325, 4.111, 22.792], [5.913, 5.869, 24.595], [1.316, 8.84, 17.466], [1.972, 1.704, 13.596], [3.057, 7.616, 22.591], [5.573, 0.618, 22.791], [4.456, 2.365, 23.082], [1.917, 9.2, 20.454], [2.883, 0.608, 20.41], [4.136, 5.754, 20.944], [5.914, 9.362, 24.597], [7.102, 6.149, 20.085], [5.584, 7.616, 22.779], [0.95, 0.757, 19.804], [7.052, 0.617, 24.174], [9.032, 2.378, 20.726], [4.468, 9.366, 23.075], [0.367, 9.378, 19.173], [3.094, 2.367, 24.564], [3.154, 7.642, 20.537], [8.296, 4.105, 22.587], [8.197, 4.218, 20.36], [0.662, 5.868, 24.6], [4.355, 1.241, 14.838], [3.102, 9.367, 24.547], [4.112, 2.359, 21.017], [0.325, 0.618, 22.792], [3.044, 0.628, 22.596], [5.379, 5.696, 19.098], [0.938, 4.145, 19.798], [1.8, 4.111, 24.182], [8.345, 2.366, 24.555], [0.281, 4.89, 13.873], [0.335, 7.615, 22.782], [9.13, 4.286, 18.49], [8.308, 7.616, 22.582], [8.285, 0.496, 20.302], [0.282, 5.808, 18.653], [9.604, 9.37, 20.951], [0.661, 9.361, 24.598], [6.429, 3.776, 19.566], [1.777, 6.616, 19.635], [2.01, 7.531, 14.826], [8.897, 4.588, 16.636], [5.458, 3.798, 15.124], [7.127, 9.188, 20.472], [9.571, 6.188, 16.8], [1.461, 5.032, 17.205], [6.564, 8.358, 17.861], [0.536, 2.372, 18.289], [5.567, 7.58, 16.537], [2.379, 8.687, 16.063], [9.771, 8.085, 12.378], [4.116, 0.34, 18.799], [5.889, 0.349, 14.603], [9.292, 0.105, 18.589], [9.67, 7.664, 18.929], [4.096, 8.56, 16.493], [1.613, 6.84, 12.752], [7.484, 4.376, 15.773], [2.209, 10.282, 15.36], [6.731, 10.178, 15.894], [2.203, 2.375, 16.038], [8.485, 8.533, 16.361]]}, "structure_after_r2SCAN": {"cell_angstrom": [10.5, 10.5, 30.0], "elements": "O Si O O O O Si O O O Si O O O Si O O Si O Si O Si O O O Si O Si Si O Si Si O O O O Si O O O O O Si O O O O O Si Si Si Si O O O O O O O O Si O O Si Si Si O O Si O Si O Hf O O O Hf Hf Hf O O O Hf Hf O O O Hf Hf O O Hf O O O O Hf O O Hf Hf Hf O O O O O O Hf O Hf O O O O O Hf O Hf Hf O Hf O Hf O O O O O O Hf O Hf O O O O O Hf Hf O O O O O Ge Pm O O O O Pm Ge Ge O O Ge O O O Pm O O O O Pm", "tags": "1010111101100101101110101000101111011100001000010010101001000001011011002222222111221221121211111221122211222111212121212121212122112212121112111111111111111111111111", "positions_angstrom": [[6.795, 7.035, 14.914], [9.276, 6.598, 9.112], [2.802, 0.383, 11.475], [2.996, 5.014, 5.395], [7.209, 1.738, 11.48], [4.785, 7.931, 11.296], [9.529, 4.167, 12.765], [0.616, 9.888, 12.424], [1.563, 6.036, 7.126], [8.676, 6.314, 10.547], [1.399, 0.772, 12.15], [9.256, 2.443, 7.68], [2.486, 1.594, 9.119], [5.591, 9.612, 13.16], [8.118, 1.306, 7.568], [8.655, 0.006, 12.752], [3.779, 5.682, 12.389], [5.619, 5.34, 8.666], [4.946, 1.282, 10.265], [3.488, 0.643, 10.06], [8.921, 2.717, 13.09], [3.418, 9.474, 7.649], [4.847, 3.22, 12.543], [8.483, 7.932, 8.594], [6.84, 1.399, 14.112], [4.455, 5.193, 6.098], [5.246, 6.572, 5.736], [1.819, 4.564, 6.462], [6.015, 8.797, 11.854], [4.248, 5.209, 7.756], [2.617, 0.861, 14.863], [0.903, 3.31, 10.584], [2.961, 4.012, 14.066], [10.237, 4.248, 11.276], [0.328, 7.123, 9.058], [2.611, 6.774, 10.499], [9.755, 9.371, 13.164], [2.296, 3.814, 11.345], [0.644, 3.569, 8.967], [4.739, 2.2, 7.812], [10.146, 8.079, 6.684], [4.772, 8.794, 7.073], [8.422, 6.82, 12.051], [6.522, 4.073, 8.147], [7.016, 1.912, 6.534], [3.622, 9.763, 9.252], [6.17, 6.789, 8.194], [6.574, 9.786, 10.68], [5.922, 2.996, 7.056], [5.887, 7.631, 6.82], [6.508, 0.875, 10.323], [8.675, 8.676, 7.168], [9.693, 9.108, 14.708], [8.685, 10.321, 7.217], [0.614, 1.8, 11.154], [0.257, 4.085, 6.359], [2.465, 3.141, 6.984], [8.496, 5.425, 12.868], [2.119, 8.528, 7.502], [7.323, 1.287, 8.983], [10.026, 3.853, 7.813], [3.101, 0.407, 6.916], [5.366, 3.873, 5.796], [4.102, 6.51, 10.984], [0.922, 7.451, 7.565], [7.914, 1.45, 12.886], [7.131, 7.692, 12.216], [9.201, 5.213, 8.213], [3.518, 4.043, 12.507], [5.146, 5.501, 10.193], [3.167, 1.871, 7.664], [7.318, 8.254, 6.33], [9.561, 1.741, 22.58], [8.206, 8.745, 24.041], [2.955, 5.241, 24.051], [8.205, 5.241, 24.042], [9.574, 5.24, 22.574], [6.904, 3.489, 23.68], [9.573, 8.742, 22.572], [9.336, 5.239, 20.386], [6.415, 0.323, 18.939], [5.127, 5.32, 16.527], [1.659, 6.991, 23.681], [6.91, 6.992, 23.672], [5.392, 1.939, 16.552], [8.147, 0.005, 22.091], [5.756, 1.743, 24.109], [1.344, 3.676, 15.224], [8.15, 7.0, 20.003], [2.897, 3.484, 22.1], [2.511, 1.764, 18.761], [1.651, -0.007, 23.688], [10.043, 2.818, 15.818], [4.23, 8.836, 20.443], [3.951, 3.677, 18.357], [4.313, 7.027, 18.621], [5.432, 8.906, 18.672], [0.503, 1.741, 24.11], [5.426, 3.489, 22.296], [4.934, 1.731, 18.343], [2.77, 3.394, 19.942], [4.321, 5.242, 22.578], [0.178, 3.489, 22.298], [5.766, 5.246, 24.1], [1.26, 8.196, 17.056], [1.728, 1.47, 13.583], [2.91, 6.994, 22.096], [5.425, -0.005, 22.296], [4.309, 1.743, 22.587], [1.773, 8.722, 20.181], [2.743, 0.019, 19.906], [3.906, 5.195, 20.412], [5.767, 8.74, 24.102], [6.874, 5.501, 19.698], [5.436, 6.993, 22.284], [0.818, 0.08, 19.139], [6.904, -0.006, 23.679], [8.946, 1.754, 20.204], [4.321, 8.743, 22.58], [0.304, 8.642, 18.773], [2.947, 1.744, 24.069], [2.959, 7.111, 20.049], [8.148, 3.482, 22.092], [8.041, 3.602, 19.895], [0.514, 5.245, 24.105], [4.204, 0.958, 14.51], [2.955, 8.744, 24.052], [4.045, 1.73, 20.528], [0.177, -0.004, 22.297], [2.896, 0.005, 22.101], [5.22, 5.163, 18.57], [0.901, 3.721, 19.362], [1.652, 3.488, 23.687], [8.198, 1.743, 24.06], [0.28, 4.577, 13.706], [0.188, 6.992, 22.288], [9.012, 3.702, 18.068], [8.161, 6.994, 22.087], [8.172, -0.15, 19.779], [0.072, 5.321, 18.231], [9.449, 8.717, 20.484], [0.513, 8.739, 24.103], [6.317, 3.168, 19.068], [1.303, 6.533, 19.171], [1.854, 7.24, 14.3], [8.809, 4.035, 16.227], [5.36, 3.349, 14.855], [6.933, 8.602, 19.995], [9.455, 5.65, 16.394], [1.402, 4.647, 16.873], [6.464, 7.499, 17.542], [0.407, 1.899, 17.938], [5.519, 6.992, 16.036], [2.318, 8.199, 15.656], [9.681, 7.833, 12.421], [3.97, -0.234, 18.304], [5.763, 0.041, 14.656], [9.092, -0.695, 18.098], [9.342, 7.118, 18.394], [4.053, 7.987, 15.998], [1.371, 6.47, 12.349], [7.396, 3.936, 15.364], [2.182, 9.873, 15.151], [6.39, 9.676, 15.981], [2.117, 1.913, 16.006], [8.404, 8.054, 16.204]]}, "notes_on_the_results": {"known_limit": "Where our DFT code holds a lanthanide's 4f shell in the core, it uses pslibrary's PAW files with an added f projector. That projector was set by agreement with VASP, so a repeat in VASP isn't wholly independent. "}, "run_times": ["melt and quench of 2 cells with the learned potential PET-MAD, 64 runs (166 atoms): 2,229 to 7,440 s each on 4 vCPUs (AMD EPYC, Intel Xeon).", "r²SCAN relaxation in our DFT code, 127 runs (166 atoms): 146 to 2,264 s each on 16 vCPUs (AMD EPYC, Intel Xeon).", "HSE06 single point in our DFT code, 4 runs (166 atoms): 524 to 1,050 s each on 16 vCPUs (AMD EPYC, Intel Xeon)."]}